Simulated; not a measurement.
{"material": "amorphous SiO₂/largely crystalline HfO₂ with an oxide layer of 75% In and 25% Ca", "family": "dipole layers between amorphous silica and largely crystalline hafnia", "design": {"dopant": "Ca", "codopant": "In", "share": 75}, "added_cations_1e14_per_cm2": {"Ca": 1.81, "In": 5.44}, "method": "Learned potentials made this structure. NEP89 quenched the two films, and PET-MAD relaxed them, and then, with every mass set to 25 u, melted the middle of the stack at 5000 K, held it at 3200 K for 4.5 ps, cooled it to 1400 K in 9 ps and then to 100 K, and relaxed it. r²SCAN at 500 eV (PAW, Γ point, dipole correction) then relaxed it for up to 12 steps, towards 0.12 eV/Å. Atoms tagged 0 stayed where the potentials put them, and those tagged 2 moved as one body. The undoped stacks' and crystalline oxides' values were calculated beforehand in the DFT code, with the same PAW files. A threshold shift is the vacuum step of a blank, which is the same stack with a layer of HfO₂, less this stack's.", "check_against_measurements": "This method missed its check: for six elements, differences between mean shifts were 0.32 V off, where 0.25 was allowed and predicting no change gives 0.44. That supports a large change's direction, and not its size. The other quantities are unchecked. No measured shift was compared for Ca. No measured shift was compared for In.", "limits": "There is no silicon channel, gate metal or fixed charge, and the layer was put at the interface by hand. The potentials have no explicit long-range electrostatics. PET-MAD's energies favour large dipoles more than r²SCAN's do, so it probably exaggerates differences between layers. The slab's free faces can set its gap. The melt's height is fixed by an assumed volume for each oxide, which the added thickness mostly repeats.", "note": "This is one small glass. Its step scatters from glass to glass by 0.6 to 1.2 V, depending on the layer, so only the mean of many is a prediction. A state's shares are as the DFT code divides it among the atoms, and another division would give other shares.", "zero_of_the_shifts": "The blank only adds HfO₂ to HfO₂, which should shift nothing, yet its vacuum step lies 0.26 ± 0.05 V from that of the stack with no layer, for an unknown cause. So the zero of these shifts is unsure by about that much, and those from the blank were mostly more negative than the measured ones.", "threshold_shift_of_all_cells_V": {"mean": -0.485, "standard_error": 0.079, "cells": 127, "mean_from_the_stack_with_no_layer": -0.219}, "r2SCAN": {"vacuum_step_hafnia_less_silica_eV": -0.752, "slab_gap_eV": 3.128, "highest_filled_state_shares": {"Si": 0.0, "O": 0.95, "Hf": 0.01, "In": 0.03, "Ca": 0.01}, "lowest_empty_state_shares": {"Si": 0.04, "O": 0.57, "Hf": 0.05, "In": 0.33, "Ca": 0.02}, "threshold_shift_V": -0.515, "largest_force_left_eV_per_angstrom": 0.061, "dopants": {"Ca": {"effective_coordination_number": 4.98, "oxygen_bond_angstrom": 2.344, "share_of_its_oxygens_on_Si": 0.33, "share_of_its_oxygens_on_Hf": 0.56}, "In": {"effective_coordination_number": 4.67, "oxygen_bond_angstrom": 2.104, "share_of_its_oxygens_on_Si": 0.28, "share_of_its_oxygens_on_Hf": 0.76}}, "Si_O_Si_bridges": 43, "oxygens_on_one_Si": 10, "O_O_bonds": 0}, "structure_from_the_learned_potentials": {"cell_angstrom": [10.5, 10.5, 29.0], "elements": "Si O Si O O O O O O Si O O Si O O O Si O O O Si O O O Si O O O O O Si O Si Si Si Si Si Si O O O O O Si Si O O O Si O O Si O Si Si O O Si O Si O O O O Si O O O O O Si O O O O Hf O O O O Hf O O Hf O Hf Hf O O O O O Hf O Hf O Hf O Hf Hf Hf O Hf O Hf O Hf O Hf O O Hf O O Hf O Hf O O O O O O Hf Hf Hf Hf O O O O Hf O O O O O O O O O Hf O O O O In In O O In O O In In O O Ca Ca In O O O", "tags": "1101011001111011100000001111101011110001110010010010100110011011100100011222211212221212111121121112121222112221121122111211122112222222111122121111111111111111111", "positions_angstrom": [[6.367, 4.913, 14.078], [0.973, 0.567, 15.048], [9.562, 9.841, 6.578], [3.197, 9.796, 13.493], [8.583, 8.67, 5.97], [4.016, 1.07, 19.689], [3.854, 3.314, 11.309], [3.155, 3.699, 8.133], [9.185, 4.072, 5.873], [1.038, 4.894, 13.37], [2.958, 9.827, 10.769], [9.842, 10.099, 10.737], [7.484, 8.044, 9.823], [2.905, 9.26, 7.866], [4.065, 8.021, 9.462], [6.179, 3.16, 10.296], [2.702, 8.904, 9.432], [1.441, 1.63, 7.569], [7.373, 2.01, 6.053], [2.531, 6.176, 7.583], [7.741, 3.559, 6.504], [5.068, 5.57, 7.863], [2.299, 7.861, 5.642], [6.284, 1.317, 8.324], [3.805, 9.346, 12.094], [1.52, 2.905, 9.904], [7.321, 9.6, 10.209], [5.962, 4.41, 12.582], [8.178, 2.026, 15.815], [8.574, 0.166, 7.595], [6.236, 0.384, 12.902], [7.752, 3.458, 8.16], [4.637, 7.0, 10.546], [7.112, 2.411, 9.234], [5.398, 3.164, 11.711], [0.39, 7.739, 13.592], [7.122, 0.737, 7.068], [2.515, 6.272, 5.965], [0.587, 4.054, 7.589], [5.641, 1.866, 12.644], [7.794, 0.354, 12.382], [3.856, 5.636, 10.022], [2.121, 0.061, 5.665], [1.067, 1.28, 6.0], [10.39, 8.562, 10.635], [4.037, 5.784, 5.488], [10.129, 0.573, 5.665], [1.154, 8.38, 9.612], [3.575, 5.255, 8.417], [0.416, 9.106, 7.09], [5.841, 3.983, 15.261], [7.108, 8.424, 6.669], [0.549, 8.165, 12.044], [5.492, 5.781, 6.302], [1.964, 9.177, 6.54], [6.288, 7.11, 10.507], [4.018, 7.618, 11.999], [1.657, 3.068, 8.305], [7.347, 8.009, 8.228], [2.245, 3.148, 11.339], [9.037, 7.657, 10.272], [6.373, 9.893, 6.51], [0.299, 3.579, 13.984], [1.608, 4.569, 11.903], [8.335, 0.192, 10.846], [0.985, 2.749, 5.291], [1.237, 5.369, 5.417], [8.248, 1.619, 10.089], [6.233, 7.219, 6.036], [6.572, 4.59, 5.976], [0.334, 4.105, 5.988], [7.975, 5.177, 14.369], [1.74, 6.303, 17.802], [2.182, 8.012, 21.889], [0.419, 3.079, 23.704], [3.931, 6.898, 22.175], [5.677, 5.492, 21.69], [0.386, 1.453, 20.113], [0.361, 9.361, 19.824], [7.435, 0.272, 23.641], [5.86, 0.089, 19.595], [3.927, 3.083, 23.702], [0.426, 0.27, 23.646], [3.925, 1.648, 22.177], [7.975, 4.311, 18.144], [0.431, 6.896, 22.182], [9.061, 5.436, 19.464], [7.423, 3.082, 23.7], [0.89, 8.931, 16.568], [1.846, 7.808, 14.343], [0.427, 6.654, 20.028], [0.28, 3.861, 16.696], [9.173, 4.231, 23.277], [3.697, 6.445, 19.803], [3.994, 7.384, 18.026], [2.169, 0.235, 21.692], [9.246, 0.075, 19.585], [9.194, 9.265, 17.991], [3.832, 1.948, 17.561], [2.173, 4.23, 23.277], [0.45, 8.053, 18.273], [5.675, 2.763, 21.882], [5.561, 9.798, 16.234], [3.924, 5.522, 23.643], [0.421, 1.645, 22.175], [3.937, 8.331, 23.704], [7.532, 7.976, 18.35], [3.9, 5.808, 16.52], [5.676, 4.232, 23.271], [7.431, 8.331, 23.702], [5.682, 8.015, 21.88], [2.317, 9.639, 15.396], [9.251, 6.768, 17.964], [9.174, 5.491, 21.696], [1.975, 5.341, 19.637], [3.772, 0.41, 16.2], [9.184, 9.484, 23.273], [9.184, 8.013, 21.888], [6.199, 10.372, 14.427], [5.33, 8.989, 18.38], [7.248, 8.699, 16.345], [0.436, 8.328, 23.709], [0.026, 6.133, 13.498], [2.17, 4.71, 16.493], [0.517, 2.576, 18.383], [7.426, 1.647, 22.171], [5.684, 9.48, 23.272], [7.625, 6.715, 20.027], [9.407, 1.424, 18.027], [5.678, 0.239, 21.69], [7.422, 5.524, 23.649], [7.431, 6.898, 22.176], [3.928, 0.272, 23.645], [2.172, 2.759, 21.892], [9.18, 0.238, 21.685], [2.167, 5.487, 21.694], [7.492, 9.393, 19.82], [5.345, 3.18, 18.04], [2.582, 8.701, 18.58], [5.337, 9.872, 12.0], [0.425, 5.52, 23.654], [2.182, 9.481, 23.277], [7.399, 1.446, 19.908], [9.173, 2.766, 21.884], [2.53, 3.776, 18.338], [0.213, 4.142, 19.609], [7.427, 2.33, 17.79], [9.147, 3.694, 15.305], [9.708, 8.529, 14.308], [2.318, 5.155, 14.39], [3.753, 6.81, 14.476], [4.069, 8.366, 15.949], [5.753, 6.449, 14.16], [1.932, 2.141, 14.308], [5.896, 4.865, 17.113], [5.934, 0.793, 17.605], [1.934, 1.231, 17.965], [7.777, 7.53, 14.512], [9.47, 10.314, 15.929], [2.156, 10.427, 19.623], [3.002, 2.942, 15.908], [1.962, 1.938, 12.335], [5.998, 6.716, 17.795]]}, "structure_after_r2SCAN": {"cell_angstrom": [10.5, 10.5, 29.0], "elements": "Si O Si O O O O O O Si O O Si O O O Si O O O Si O O O Si O O O O O Si O Si Si Si Si Si Si O O O O O Si Si O O O Si O O Si O Si Si O O Si O Si O O O O Si O O O O O Si O O O O Hf O O O O Hf O O Hf O Hf Hf O O O O O Hf O Hf O Hf O Hf Hf Hf O Hf O Hf O Hf O Hf O O Hf O O Hf O Hf O O O O O O Hf Hf Hf Hf O O O O Hf O O O O O O O O O Hf O O O O In In O O In O O In In O O Ca Ca In O O O", "tags": "1101011001111011100000001111101011110001110010010010100110011011100100011222211212221212111121121112121222112221121122111211122112222222111122121111111111111111111", "positions_angstrom": [[6.086, 4.757, 14.044], [0.645, 0.317, 14.927], [9.562, 9.841, 6.578], [3.005, 9.611, 13.51], [8.583, 8.67, 5.97], [3.637, 0.794, 19.599], [3.711, 3.189, 11.289], [3.155, 3.699, 8.133], [9.185, 4.072, 5.873], [0.721, 4.712, 13.293], [2.881, 9.767, 10.773], [9.745, 10.082, 10.75], [7.407, 8.045, 9.823], [2.905, 9.26, 7.866], [3.96, 7.944, 9.447], [6.056, 3.132, 10.24], [2.631, 8.875, 9.422], [1.441, 1.63, 7.569], [7.373, 2.01, 6.053], [2.531, 6.176, 7.583], [7.741, 3.559, 6.504], [5.068, 5.57, 7.863], [2.299, 7.861, 5.642], [6.284, 1.317, 8.324], [3.671, 9.238, 12.116], [1.439, 2.849, 9.87], [7.223, 9.604, 10.194], [5.793, 4.327, 12.509], [7.871, 1.802, 15.685], [8.574, 0.166, 7.595], [6.105, 0.291, 12.91], [7.752, 3.458, 8.16], [4.564, 6.959, 10.548], [7.077, 2.419, 9.238], [5.264, 3.067, 11.649], [0.11, 7.567, 13.499], [7.122, 0.737, 7.068], [2.515, 6.272, 5.965], [0.587, 4.054, 7.589], [5.547, 1.772, 12.572], [7.675, 0.262, 12.412], [3.84, 5.568, 10.028], [2.121, 0.061, 5.665], [1.067, 1.28, 6.0], [10.3, 8.549, 10.613], [4.037, 5.784, 5.488], [10.129, 0.573, 5.665], [1.066, 8.39, 9.584], [3.575, 5.255, 8.417], [0.416, 9.106, 7.09], [5.524, 3.767, 15.153], [7.108, 8.424, 6.669], [0.434, 8.094, 12.009], [5.492, 5.781, 6.302], [1.964, 9.177, 6.54], [6.213, 7.115, 10.505], [3.901, 7.533, 11.975], [1.657, 3.068, 8.305], [7.347, 8.009, 8.228], [2.107, 3.027, 11.33], [8.947, 7.65, 10.272], [6.373, 9.893, 6.51], [-0.058, 3.396, 13.851], [1.436, 4.425, 11.885], [8.237, 0.171, 10.876], [0.985, 2.749, 5.291], [1.237, 5.369, 5.417], [8.165, 1.623, 10.154], [6.233, 7.219, 6.036], [6.572, 4.59, 5.976], [0.334, 4.105, 5.988], [7.677, 5.043, 14.375], [1.353, 6.022, 17.721], [1.785, 7.689, 21.798], [0.022, 2.756, 23.613], [3.534, 6.575, 22.085], [5.28, 5.169, 21.599], [-0.002, 1.154, 20.014], [-0.031, 9.068, 19.724], [7.038, -0.051, 23.55], [5.492, -0.195, 19.516], [3.53, 2.76, 23.611], [0.028, -0.053, 23.556], [3.528, 1.324, 22.086], [7.626, 4.04, 18.013], [0.034, 6.572, 22.091], [8.693, 5.156, 19.374], [7.026, 2.758, 23.609], [0.507, 8.703, 16.488], [1.535, 7.613, 14.308], [0.031, 6.359, 19.937], [-0.056, 3.575, 16.602], [8.776, 3.908, 23.186], [3.299, 6.167, 19.732], [3.635, 7.119, 17.969], [1.772, -0.088, 21.601], [8.851, -0.218, 19.492], [8.797, 8.992, 17.89], [3.447, 1.698, 17.514], [1.776, 3.907, 23.186], [0.059, 7.779, 18.17], [5.278, 2.44, 21.791], [5.233, 9.559, 16.15], [3.526, 5.199, 23.552], [0.024, 1.322, 22.084], [3.54, 8.008, 23.613], [7.153, 7.691, 18.277], [3.553, 5.538, 16.474], [5.279, 3.909, 23.18], [7.034, 8.008, 23.611], [5.284, 7.692, 21.79], [1.981, 9.417, 15.376], [8.878, 6.484, 17.868], [8.777, 5.168, 21.606], [1.583, 5.06, 19.558], [3.443, 0.161, 16.18], [8.787, 9.16, 23.182], [8.788, 7.69, 21.798], [6.007, 10.268, 14.429], [4.95, 8.722, 18.309], [6.861, 8.392, 16.26], [0.039, 8.005, 23.618], [-0.268, 5.975, 13.316], [1.825, 4.444, 16.437], [0.136, 2.288, 18.298], [7.029, 1.324, 22.08], [5.287, 9.157, 23.181], [7.25, 6.411, 19.93], [9.033, 1.14, 17.925], [5.281, -0.085, 21.599], [7.025, 5.201, 23.558], [7.034, 6.575, 22.086], [3.531, -0.051, 23.555], [1.775, 2.436, 21.801], [8.782, -0.085, 21.595], [1.77, 5.164, 21.603], [7.111, 9.1, 19.748], [4.999, 2.894, 17.926], [2.203, 8.43, 18.478], [5.206, 9.764, 12.028], [0.028, 5.197, 23.563], [1.785, 9.158, 23.187], [7.029, 1.155, 19.823], [8.776, 2.442, 21.793], [2.163, 3.48, 18.281], [-0.168, 3.852, 19.513], [7.083, 2.053, 17.662], [8.811, 3.501, 15.241], [9.389, 8.332, 14.173], [1.941, 4.964, 14.38], [3.425, 6.576, 14.469], [3.728, 8.122, 15.905], [5.424, 6.265, 14.141], [1.56, 1.93, 14.23], [5.557, 4.6, 17.033], [5.657, 0.494, 17.53], [1.542, 0.944, 17.861], [7.443, 7.371, 14.389], [9.136, 10.109, 15.833], [1.768, 10.144, 19.53], [2.662, 2.689, 15.832], [1.78, 1.787, 12.268], [5.622, 6.439, 17.75]]}, "run_times": ["melt and quench of 2 cells with the learned potential PET-MAD, 64 runs (163 atoms): 2,152 to 5,158 s each on 4 vCPUs (AMD EPYC, Intel Xeon).", "r²SCAN relaxation, 127 runs (163 atoms): 127 to 1,056 s each on 16 vCPUs (AMD EPYC, Intel Xeon).", "HSE06 single point, 4 runs (163 atoms): 449 to 488 s each on 16 vCPUs (AMD EPYC)."]}